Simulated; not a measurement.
{"formula": "Y5ON4", "space_group": "Immm", "property": "plasma frequency and Fermi velocity", "method": {"name": "r²SCAN", "program": "The DFT code and BoltzTraP2 26.3.1", "known_error": "In our tests on 28 metals, its plasma frequencies missed the measured ones by 13% in the median and were mostly too high, most of all in the magnets Fe and FeSn, at 1.7 and 2.6 times the measured."}, "notes": ["BoltzTraP2 interpolated the bands from 268 irreducible k-points. The sums over the Fermi surface are at 300 K, without spin–orbit coupling. The plasma frequency is Drude's, unscreened. All electrons are taken to have one mean free path λ, which isn't calculated. Correlations that make electrons heavier are left out."], "structure": {"cell": {"a": 3.447, "b": 4.865, "c": 17.254}, "sites": [["Y", "2a", 0, 0, 0], ["Y", "4i", 0, 0, 0.2], ["Y", "4i", 0, 0, 0.3961], ["O", "2d", 0.5, 0, 0.5], ["N", "4j", 0.5, 0, 0.0978], ["N", "4j", 0.5, 0, 0.3025]], "relaxed_in": "r²SCAN", "starting_structure": "a calculated one from the Alexandria database"}, "values": {"plasma_frequency_eV": 4.01, "rms_fermi_velocity_1e5_m_per_s": 8.2, "resistivity_times_mean_free_path_1e-16_ohm_m2": 25.4, "lowest_plasma_frequency_eV": 3.52, "highest_plasma_frequency_eV": 4.35, "resistivity_times_mean_free_path_along_best_axis_1e-16_ohm_m2": 21.5, "resistivity_times_mean_free_path_along_worst_axis_1e-16_ohm_m2": 32.7}, "ground_state": {"method": "r²SCAN", "program": "dft", "energy_above_hull_meV_per_atom": 5, "magnetic_order": "none"}, "notes_on_the_results": {"notes": ["The plasma frequency is 4.35 eV along b, 4.11 along a and 3.52 along c, with a root mean square of 4.01. On their own k-mesh, these sums have 0.13 states per eV and atom at the Fermi level.", "The resistivity times λ is 21.5 × 10⁻¹⁶ Ω m² along b, 24.4 along a and 32.7 along c, with a harmonic mean of 25.4."]}, "run_times": {"this_property": ["r²SCAN single point with band energies (10 atoms, 336 k-points, bands at 93 k-points): 18 s on 4 vCPUs (AMD EPYC).", "r²SCAN single point with band energies, 2 runs (10 atoms, 336 k-points): 11 s (bands at 320 k-points) and 12 s (bands at 268 k-points) on 16 vCPUs (AMD EPYC).", "BoltzTraP2, band interpolation and Boltzmann transport, 2 runs (10 atoms): 5 s (3 bands, 93 irreducible k-points) and 6 s (4 bands, 268 irreducible k-points) on 4 vCPUs (AMD EPYC).", "Together these used 8.1 vCPU-minutes."]}}